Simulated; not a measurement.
{"material": "monolayer PbI₂ on Sn(100)", "family": "contacts to monolayer semiconductors", "design": {"channel": "PbI2", "contact": "Sn", "face": null}, "system": "monolayer PbI₂ on Sn(100)", "channel": "PbI₂", "contact": "Sn", "contact_structure": "white tin", "contact_face": "(100)", "method": "One unstrained sheet on a slab of the contact, relaxed in r²SCAN+rVV10 by our DFT code, with 0.1 eV of Gaussian smearing, from a structure that the learned potential PET-MAD had chosen and relaxed. The Fermi level and the electrostatic potential are from r²SCAN+rVV10 single points in our DFT code. The work of separation is from r²SCAN+rVV10 single points on the whole and its two parts, in our DFT code. The free sheet's HSE06 band edges, from our DFT code, with spin–orbit shifts from HSE06 runs with and without the coupling in our DFT code, are placed by the electrostatic potential at the sheet's innermost atoms. The values are the cells' weighted mean. The check against measurements used spin–orbit shifts from r²SCAN+rVV10 in VASP, and wasn't repeated with the shifts that are used here.", "check_against_measurements": {"summary": "Against published spectra of 18 monolayers on clean conductors (such as those of Bruix et al.), hole barriers were 0.20 eV off (root mean square, and 0.64 at worst), and the change from one channel to another 0.13 eV off, while three monolayer transistors' electron barriers (Xing et al. and Liu et al.) were 0.16 to 0.63 eV under the calculated ones. The change from one contact to another is much less sure: in those spectra it was 0.23 eV off, no better than predicting no change (0.20), and in devices, mostly of thicker flakes that were calculated as one sheet, it was 0.34 eV off against 0.42, a gain that rests on one laboratory's series, with only 5 of 14 large calculated changes measured at half their size or more. One more measured contact gave no result, as its relaxation didn't settle. A later comparison, with one spectrum each of MoSSe, WSSe, PtTe₂, phosphorene, arsenene and PbI₂ (such as that of Sakano et al.), was worse: their hole barriers were 0.38 eV off (0.73 for phosphorene), and a change of channel 0.41 eV, against 0.73 for predicting none. Beyond those, only the dichalcogenides of Mo and W, PtSe₂, InSe and GaSe were compared. The other properties, the metallic compounds and most of the other contacts weren't.", "properties": {"electron barrier": {"bar": "missed, with an error of 0.23 eV in a change of contact in spectra, against 0.20 for predicting no change, though it met the bar in devices and, over all the spectra, for a change of channel", "least_change_taken_as_resolved": "0.45 eV"}, "hole barrier": {"bar": "missed, with an error of 0.23 eV in a change of contact in spectra, against 0.20 for predicting no change, though it met the bar in devices and, over all the spectra, for a change of channel", "least_change_taken_as_resolved": "0.45 eV"}}, "failed": {"a barrier's change between two contacts, against spectra": "an error in a change of 0.23 eV, against a bar of 0.40 and 0.20 for predicting no change, though it beat that against devices"}}, "limits": "This is an ideal, clean and static contact to an undoped sheet, unlike a metal that is evaporated straight onto one. The free sheet's edges are moved rigidly, which leaves out the contact's screening of the gap and the mixing of their states. Barriers read from transistors can be far lower. Only pure Fe, Co and Ni have spin, and no charge density wave is looked for, though a contact's free top layer can relax into one. The sheet can shift one thin slab's work function by up to about 0.3 eV.", "caution": "Some of these results are doubtful; see the notes after them.", "definitions": "The electron barrier is the sheet's conduction edge less the Fermi level, and the hole barrier the Fermi level less its valence edge. The spacing is between the two facing planes of atoms. The work of separation parts the two without letting either relax.", "free_sheet": {"structure": "1T", "lattice_A": [4.556, 4.556], "ionisation_energy_eV": 6.732, "electron_affinity_eV": 4.278}, "values": {"electron_barrier_eV": -0.183, "hole_barrier_eV": 2.637, "work_function_of_slab_underside_eV": 4.173, "vacuum_level_change_on_adding_sheet_eV": -0.093, "rigid_work_of_separation_J_per_m2": 0.247, "spacing_between_outer_planes_A": 3.662}, "cells": [{"contact_thickness": "4 planes", "contact_strains": [-0.0021, -0.028], "area_A2": 161.77, "weight": 0.5, "values": {"electron_barrier_eV": -0.257, "hole_barrier_eV": 2.711, "work_function_of_slab_underside_eV": 4.091, "vacuum_level_change_on_adding_sheet_eV": -0.08, "rigid_work_of_separation_J_per_m2": 0.254, "spacing_between_outer_planes_A": 3.643}, "largest_force_eV_per_A": 0.012, "structure_from_learned_potential": {"cell_A": [[-2.278, -11.836, 0.0], [13.667, 0.0, 0.0], [0.0, 0.0, 30.271]], "symbols": ["I", "Pb", "I", "I", "Pb", "I", "I", "Pb", "I", "I", "Pb", "I", "I", "Pb", "I", "I", "Pb", "I", "I", "Pb", "I", "I", "Pb", "I", "I", "Pb", "I", "Sn", "Sn", "Sn", "Sn", "Sn", "Sn", "Sn", "Sn", "Sn", "Sn", "Sn", "Sn", "Sn", "Sn", "Sn", "Sn", "Sn", "Sn", "Sn", "Sn", "Sn", "Sn", "Sn", "Sn", "Sn", "Sn", "Sn", "Sn", "Sn", "Sn", "Sn", "Sn", "Sn", "Sn", "Sn", "Sn", "Sn", "Sn", "Sn", "Sn", "Sn", "Sn", "Sn", "Sn", "Sn", "Sn", "Sn", "Sn", "Sn", "Sn", "Sn", "Sn", "Sn", "Sn", "Sn", "Sn", "Sn", "Sn", "Sn", "Sn", "Sn", "Sn", "Sn", "Sn", "Sn", "Sn", "Sn", "Sn", "Sn", "Sn", "Sn", "Sn"], "positions_A": [[10.6, -17.482, 23.271], [10.602, -14.844, 21.39], [12.88, -16.157, 19.471], [15.171, -17.47, 23.269], [15.167, -14.841, 21.361], [17.441, -16.163, 19.445], [12.893, -13.533, 23.261], [12.89, -10.899, 21.367], [15.17, -12.223, 19.45], [10.612, -9.587, 23.255], [10.599, -6.947, 21.367], [12.892, -8.265, 19.474], [19.713, -17.464, 23.254], [19.703, -14.832, 21.368], [21.996, -16.154, 19.466], [17.438, -13.516, 23.261], [17.432, -10.887, 21.377], [19.724, -12.206, 19.458], [15.166, -9.58, 23.266], [15.165, -6.941, 21.39], [17.433, -8.26, 19.464], [21.983, -13.524, 23.261], [21.987, -10.888, 21.38], [24.27, -12.218, 19.481], [19.71, -9.574, 23.264], [19.714, -6.942, 21.371], [21.99, -8.267, 19.456], [-0.153, 0.066, 15.784], [0.098, -6.501, 15.761], [2.626, -1.237, 15.787], [2.883, -7.816, 15.793], [5.408, -2.557, 15.779], [5.666, -9.136, 15.781], [8.189, -3.876, 15.758], [8.441, -10.458, 15.759], [10.976, -5.196, 15.785], [0.925, -3.66, 15.799], [1.183, -10.23, 15.786], [3.715, -4.981, 15.785], [3.962, -11.556, 15.779], [6.496, -6.297, 15.78], [9.018, -1.039, 15.807], [9.278, -7.618, 15.796], [11.8, -2.351, 15.781], [-1.611, -8.926, 15.802], [0.125, -3.287, 12.907], [0.378, -9.863, 12.907], [2.909, -4.602, 12.907], [3.162, -11.178, 12.907], [5.693, -5.918, 12.907], [8.224, -0.657, 12.907], [8.477, -7.233, 12.907], [11.008, -1.972, 12.907], [11.261, -8.548, 12.907], [0.948, -6.904, 12.906], [3.479, -1.643, 12.906], [3.732, -8.219, 12.906], [6.263, -2.958, 12.906], [6.516, -9.534, 12.906], [9.047, -4.273, 12.906], [9.3, -10.849, 12.906], [11.831, -5.588, 12.906], [0.695, -0.328, 12.906], [0.25, -6.575, 9.925], [2.781, -1.314, 9.925], [3.034, -7.89, 9.925], [5.565, -2.629, 9.925], [5.818, -9.205, 9.925], [8.35, -3.944, 9.925], [8.603, -10.52, 9.925], [11.134, -5.26, 9.925], [11.387, -11.835, 9.925], [1.073, -10.191, 9.924], [3.604, -4.93, 9.924], [3.857, -11.506, 9.924], [6.388, -6.246, 9.924], [8.919, -0.985, 9.924], [9.172, -7.561, 9.924], [11.703, -2.3, 9.924], [11.956, -8.876, 9.924], [0.82, -3.615, 9.924], [0.376, -9.862, 7.001], [2.906, -4.602, 7.001], [3.16, -11.177, 7.001], [5.691, -5.917, 7.001], [8.222, -0.656, 7.001], [8.475, -7.232, 7.001], [11.006, -1.971, 7.001], [11.259, -8.547, 7.001], [0.122, -3.286, 7.001], [3.476, -1.642, 7.0], [3.729, -8.218, 7.0], [6.26, -2.957, 7.0], [6.513, -9.533, 7.0], [9.044, -4.272, 7.0], [9.298, -10.848, 7.0], [11.828, -5.588, 7.0], [0.692, -0.327, 7.0], [0.945, -6.903, 7.0]]}, "structure_after_dft": {"cell_A": [[-2.278, -11.836, 0.0], [13.667, 0.0, 0.0], [0.0, 0.0, 30.271]], "symbols": ["I", "Pb", "I", "I", "Pb", "I", "I", "Pb", "I", "I", "Pb", "I", "I", "Pb", "I", "I", "Pb", "I", "I", "Pb", "I", "I", "Pb", "I", "I", "Pb", "I", "Sn", "Sn", "Sn", "Sn", "Sn", "Sn", "Sn", "Sn", "Sn", "Sn", "Sn", "Sn", "Sn", "Sn", "Sn", "Sn", "Sn", "Sn", "Sn", "Sn", "Sn", "Sn", "Sn", "Sn", "Sn", "Sn", "Sn", "Sn", "Sn", "Sn", "Sn", "Sn", "Sn", "Sn", "Sn", "Sn", "Sn", "Sn", "Sn", "Sn", "Sn", "Sn", "Sn", "Sn", "Sn", "Sn", "Sn", "Sn", "Sn", "Sn", "Sn", "Sn", "Sn", "Sn", "Sn", "Sn", "Sn", "Sn", "Sn", "Sn", "Sn", "Sn", "Sn", "Sn", "Sn", "Sn", "Sn", "Sn", "Sn", "Sn", "Sn", "Sn"], "positions_A": [[10.595, -17.481, 23.207], [10.604, -14.843, 21.331], [12.882, -16.166, 19.43], [15.17, -17.468, 23.208], [15.169, -14.842, 21.309], [17.438, -16.158, 19.402], [12.891, -13.524, 23.201], [12.889, -10.899, 21.308], [15.176, -12.214, 19.41], [10.609, -9.579, 23.19], [10.602, -6.948, 21.304], [12.896, -8.26, 19.421], [19.716, -17.466, 23.19], [19.71, -14.834, 21.305], [21.996, -16.143, 19.418], [17.439, -13.524, 23.202], [17.438, -10.891, 21.319], [19.708, -12.197, 19.409], [15.155, -9.589, 23.211], [15.166, -6.952, 21.331], [17.434, -8.265, 19.41], [21.984, -13.526, 23.205], [21.986, -10.893, 21.318], [24.268, -12.221, 19.425], [19.718, -9.574, 23.208], [19.714, -6.948, 21.307], [21.984, -8.27, 19.409], [-0.166, 0.079, 15.745], [0.091, -6.498, 15.772], [2.618, -1.239, 15.763], [2.865, -7.807, 15.75], [5.411, -2.55, 15.771], [5.669, -9.141, 15.778], [8.191, -3.879, 15.775], [8.443, -10.448, 15.774], [10.973, -5.185, 15.749], [0.926, -3.661, 15.765], [1.175, -10.236, 15.784], [3.709, -4.971, 15.788], [3.956, -11.544, 15.79], [6.487, -6.299, 15.788], [9.036, -1.045, 15.764], [9.287, -7.608, 15.77], [11.812, -2.348, 15.788], [-1.604, -8.923, 15.77], [0.125, -3.287, 12.916], [0.378, -9.863, 12.916], [2.909, -4.602, 12.916], [3.162, -11.178, 12.916], [5.693, -5.918, 12.916], [8.224, -0.657, 12.916], [8.477, -7.233, 12.916], [11.008, -1.972, 12.916], [11.261, -8.548, 12.916], [0.948, -6.904, 12.915], [3.479, -1.643, 12.915], [3.732, -8.219, 12.915], [6.263, -2.958, 12.915], [6.516, -9.534, 12.915], [9.047, -4.273, 12.915], [9.3, -10.849, 12.915], [11.831, -5.588, 12.915], [0.695, -0.328, 12.915], [0.25, -6.575, 9.944], [2.781, -1.314, 9.944], [3.034, -7.89, 9.944], [5.565, -2.629, 9.944], [5.818, -9.205, 9.944], [8.35, -3.944, 9.944], [8.603, -10.52, 9.944], [11.134, -5.26, 9.944], [11.387, -11.835, 9.944], [1.073, -10.191, 9.943], [3.604, -4.93, 9.943], [3.857, -11.506, 9.943], [6.388, -6.246, 9.943], [8.919, -0.985, 9.943], [9.172, -7.561, 9.943], [11.703, -2.3, 9.943], [11.956, -8.876, 9.943], [0.82, -3.615, 9.943], [0.376, -9.862, 7.055], [2.906, -4.602, 7.055], [3.16, -11.177, 7.055], [5.691, -5.917, 7.055], [8.222, -0.656, 7.055], [8.475, -7.232, 7.055], [11.006, -1.971, 7.055], [11.259, -8.547, 7.055], [0.122, -3.286, 7.055], [3.476, -1.642, 7.054], [3.729, -8.218, 7.054], [6.26, -2.957, 7.054], [6.513, -9.533, 7.054], [9.044, -4.272, 7.054], [9.298, -10.848, 7.054], [11.828, -5.588, 7.054], [0.692, -0.327, 7.054], [0.945, -6.903, 7.054]]}}, {"contact_thickness": "5 planes", "contact_strains": [-0.0021, -0.028], "area_A2": 161.77, "weight": 0.5, "values": {"electron_barrier_eV": -0.11, "hole_barrier_eV": 2.564, "work_function_of_slab_underside_eV": 4.256, "vacuum_level_change_on_adding_sheet_eV": -0.106, "rigid_work_of_separation_J_per_m2": 0.24, "spacing_between_outer_planes_A": 3.68}, "largest_force_eV_per_A": 0.016, "structure_from_learned_potential": {"cell_A": [[-2.278, -11.836, 0.0], [13.667, 0.0, 0.0], [0.0, 0.0, 33.178]], "symbols": ["I", "Pb", "I", "I", "Pb", "I", "I", "Pb", "I", "I", "Pb", "I", "I", "Pb", "I", "I", "Pb", "I", "I", "Pb", "I", "I", "Pb", "I", "I", "Pb", "I", "Sn", "Sn", "Sn", "Sn", "Sn", "Sn", "Sn", "Sn", "Sn", "Sn", "Sn", "Sn", "Sn", "Sn", "Sn", "Sn", "Sn", "Sn", "Sn", "Sn", "Sn", "Sn", "Sn", "Sn", "Sn", "Sn", "Sn", "Sn", "Sn", "Sn", "Sn", "Sn", "Sn", "Sn", "Sn", "Sn", "Sn", "Sn", "Sn", "Sn", "Sn", "Sn", "Sn", "Sn", "Sn", "Sn", "Sn", "Sn", "Sn", "Sn", "Sn", "Sn", "Sn", "Sn", "Sn", "Sn", "Sn", "Sn", "Sn", "Sn", "Sn", "Sn", "Sn", "Sn", "Sn", "Sn", "Sn", "Sn", "Sn", "Sn", "Sn", "Sn", "Sn", "Sn", "Sn", "Sn", "Sn", "Sn", "Sn", "Sn", "Sn", "Sn", "Sn", "Sn", "Sn", "Sn", "Sn", "Sn", "Sn", "Sn"], "positions_A": [[3.744, -15.967, 26.153], [3.722, -13.333, 24.278], [6.024, -14.65, 22.393], [8.292, -15.978, 26.178], [8.293, -13.34, 24.31], [10.564, -14.649, 22.382], [6.002, -12.026, 26.172], [6.002, -9.39, 24.304], [8.291, -10.715, 22.409], [3.729, -8.068, 26.17], [3.725, -5.432, 24.28], [6.009, -6.766, 22.393], [12.851, -15.96, 26.174], [12.846, -13.331, 24.279], [15.118, -14.655, 22.363], [10.582, -12.021, 26.177], [10.584, -9.395, 24.286], [12.855, -10.716, 22.366], [8.301, -8.086, 26.163], [8.301, -5.45, 24.279], [10.591, -6.771, 22.377], [15.124, -12.011, 26.16], [15.116, -9.376, 24.282], [17.396, -10.695, 22.384], [12.85, -8.07, 26.173], [12.851, -5.438, 24.288], [15.122, -6.748, 22.369], [-0.133, 0.066, 18.732], [0.112, -6.508, 18.721], [2.643, -1.253, 18.714], [2.903, -7.841, 18.73], [5.426, -2.575, 18.708], [5.69, -9.155, 18.706], [8.21, -3.885, 18.718], [8.477, -10.462, 18.727], [11.0, -5.192, 18.723], [0.921, -3.66, 18.736], [1.164, -10.239, 18.721], [3.698, -4.985, 18.732], [3.948, -11.556, 18.739], [6.481, -6.297, 18.735], [9.016, -1.028, 18.726], [9.259, -7.601, 18.735], [11.803, -2.342, 18.72], [-1.618, -8.91, 18.726], [0.125, -3.287, 15.843], [0.378, -9.863, 15.843], [2.909, -4.602, 15.843], [3.162, -11.178, 15.843], [5.693, -5.918, 15.843], [8.224, -0.657, 15.843], [8.477, -7.233, 15.843], [11.008, -1.972, 15.843], [11.261, -8.548, 15.843], [0.948, -6.904, 15.843], [3.479, -1.643, 15.843], [3.732, -8.219, 15.843], [6.263, -2.958, 15.843], [6.516, -9.534, 15.843], [9.047, -4.273, 15.843], [9.3, -10.849, 15.843], [11.831, -5.588, 15.843], [0.695, -0.328, 15.843], [0.25, -6.575, 12.878], [2.781, -1.314, 12.878], [3.034, -7.89, 12.878], [5.565, -2.629, 12.878], [5.818, -9.205, 12.878], [8.35, -3.944, 12.878], [8.603, -10.52, 12.878], [11.134, -5.26, 12.878], [11.387, -11.835, 12.878], [1.073, -10.191, 12.877], [3.604, -4.93, 12.877], [3.857, -11.506, 12.877], [6.388, -6.246, 12.877], [8.919, -0.985, 12.877], [9.172, -7.561, 12.877], [11.703, -2.3, 12.877], [11.956, -8.876, 12.877], [0.82, -3.615, 12.877], [0.376, -9.862, 9.917], [2.906, -4.602, 9.917], [3.16, -11.177, 9.917], [5.691, -5.917, 9.917], [8.222, -0.656, 9.917], [8.475, -7.232, 9.917], [11.006, -1.971, 9.917], [11.259, -8.547, 9.917], [0.122, -3.286, 9.917], [3.476, -1.642, 9.917], [3.729, -8.218, 9.917], [6.26, -2.957, 9.917], [6.513, -9.533, 9.917], [9.044, -4.272, 9.917], [9.298, -10.848, 9.917], [11.828, -5.588, 9.917], [0.692, -0.327, 9.917], [0.945, -6.903, 9.917], [2.779, -1.313, 7.001], [3.032, -7.889, 7.001], [5.563, -2.628, 7.001], [5.816, -9.204, 7.001], [8.347, -3.944, 7.001], [8.6, -10.519, 7.001], [11.131, -5.259, 7.001], [11.384, -11.834, 7.001], [0.248, -6.574, 7.001], [3.601, -4.93, 7.0], [3.854, -11.505, 7.0], [6.386, -6.245, 7.0], [8.916, -0.984, 7.0], [9.17, -7.56, 7.0], [11.7, -2.299, 7.0], [11.954, -8.875, 7.0], [0.817, -3.614, 7.0], [1.07, -10.19, 7.0]]}, "structure_after_dft": {"cell_A": [[-2.278, -11.836, 0.0], [13.667, 0.0, 0.0], [0.0, 0.0, 33.178]], "symbols": ["I", "Pb", "I", "I", "Pb", "I", "I", "Pb", "I", "I", "Pb", "I", "I", "Pb", "I", "I", "Pb", "I", "I", "Pb", "I", "I", "Pb", "I", "I", "Pb", "I", "Sn", "Sn", "Sn", "Sn", "Sn", "Sn", "Sn", "Sn", "Sn", "Sn", "Sn", "Sn", "Sn", "Sn", "Sn", "Sn", "Sn", "Sn", "Sn", "Sn", "Sn", "Sn", "Sn", "Sn", "Sn", "Sn", "Sn", "Sn", "Sn", "Sn", "Sn", "Sn", "Sn", "Sn", "Sn", "Sn", "Sn", "Sn", "Sn", "Sn", "Sn", "Sn", "Sn", "Sn", "Sn", "Sn", "Sn", "Sn", "Sn", "Sn", "Sn", "Sn", "Sn", "Sn", "Sn", "Sn", "Sn", "Sn", "Sn", "Sn", "Sn", "Sn", "Sn", "Sn", "Sn", "Sn", "Sn", "Sn", "Sn", "Sn", "Sn", "Sn", "Sn", "Sn", "Sn", "Sn", "Sn", "Sn", "Sn", "Sn", "Sn", "Sn", "Sn", "Sn", "Sn", "Sn", "Sn", "Sn", "Sn", "Sn"], "positions_A": [[3.739, -15.958, 26.176], [3.731, -13.332, 24.286], [6.025, -14.648, 22.407], [8.284, -15.974, 26.195], [8.294, -13.338, 24.32], [10.567, -14.653, 22.413], [6.0, -12.022, 26.188], [6.009, -9.39, 24.306], [8.295, -10.715, 22.41], [3.734, -8.074, 26.187], [3.731, -5.44, 24.304], [6.007, -6.762, 22.401], [12.853, -15.963, 26.196], [12.849, -13.335, 24.302], [15.114, -14.654, 22.394], [10.576, -12.02, 26.197], [10.576, -9.395, 24.302], [12.85, -10.711, 22.397], [8.293, -8.077, 26.184], [8.294, -5.448, 24.296], [10.584, -6.764, 22.407], [15.13, -12.014, 26.178], [15.122, -9.384, 24.292], [17.402, -10.692, 22.391], [12.85, -8.08, 26.19], [12.851, -5.445, 24.311], [15.12, -6.748, 22.397], [-0.15, 0.073, 18.727], [0.099, -6.499, 18.714], [2.633, -1.237, 18.724], [2.898, -7.827, 18.73], [5.421, -2.571, 18.726], [5.666, -9.139, 18.733], [8.204, -3.877, 18.709], [8.447, -10.438, 18.692], [10.992, -5.178, 18.726], [0.957, -3.674, 18.733], [1.204, -10.243, 18.731], [3.731, -4.997, 18.734], [3.994, -11.584, 18.704], [6.531, -6.309, 18.698], [9.053, -1.041, 18.733], [9.308, -7.616, 18.728], [11.83, -2.348, 18.719], [-1.582, -8.93, 18.734], [0.125, -3.287, 15.836], [0.378, -9.863, 15.836], [2.909, -4.602, 15.836], [3.162, -11.178, 15.836], [5.693, -5.918, 15.836], [8.224, -0.657, 15.836], [8.477, -7.233, 15.836], [11.008, -1.972, 15.836], [11.261, -8.548, 15.836], [0.948, -6.904, 15.835], [3.479, -1.643, 15.835], [3.732, -8.219, 15.835], [6.263, -2.958, 15.835], [6.516, -9.534, 15.835], [9.047, -4.273, 15.835], [9.3, -10.849, 15.835], [11.831, -5.588, 15.835], [0.695, -0.328, 15.835], [0.25, -6.575, 12.879], [2.781, -1.314, 12.879], [3.034, -7.89, 12.879], [5.565, -2.629, 12.879], [5.818, -9.205, 12.879], [8.35, -3.944, 12.879], [8.603, -10.52, 12.879], [11.134, -5.26, 12.879], [11.387, -11.835, 12.879], [1.073, -10.191, 12.879], [3.604, -4.93, 12.879], [3.857, -11.506, 12.879], [6.388, -6.246, 12.879], [8.919, -0.985, 12.879], [9.172, -7.561, 12.879], [11.703, -2.3, 12.879], [11.956, -8.876, 12.879], [0.82, -3.615, 12.879], [0.376, -9.862, 9.928], [2.906, -4.602, 9.928], [3.16, -11.177, 9.928], [5.691, -5.917, 9.928], [8.222, -0.656, 9.928], [8.475, -7.232, 9.928], [11.006, -1.971, 9.928], [11.259, -8.547, 9.928], [0.122, -3.286, 9.928], [3.476, -1.642, 9.927], [3.729, -8.218, 9.927], [6.26, -2.957, 9.927], [6.513, -9.533, 9.927], [9.044, -4.272, 9.927], [9.298, -10.848, 9.927], [11.828, -5.588, 9.927], [0.692, -0.327, 9.927], [0.945, -6.903, 9.927], [2.779, -1.313, 7.0], [3.032, -7.889, 7.0], [5.563, -2.628, 7.0], [5.816, -9.204, 7.0], [8.347, -3.944, 7.0], [8.6, -10.519, 7.0], [11.131, -5.259, 7.0], [11.384, -11.834, 7.0], [0.248, -6.574, 7.0], [3.601, -4.93, 6.999], [3.854, -11.505, 6.999], [6.386, -6.245, 6.999], [8.916, -0.984, 6.999], [9.17, -7.56, 6.999], [11.7, -2.299, 6.999], [11.954, -8.875, 6.999], [0.817, -3.614, 6.999], [1.07, -10.19, 6.999]]}}], "notes_on_the_results": {"notes": ["a negative electron barrier means that there is none, and its size is overstated, by up to 0.62 eV, since in the slab's own method, which has no spin–orbit coupling, that band begins to fill so much later"]}, "run_times": ["starting structure from the learned potential PET-MAD, 2 runs (99 to 117 atoms): 92 to 99 s each on 16 vCPUs (AMD EPYC).", "r²SCAN+rVV10 relaxation in our DFT code, 2 runs (99 to 117 atoms): 415 to 491 s each on 60 vCPUs (AMD EPYC).", "r²SCAN+rVV10 single point in our DFT code, 2 runs (99 to 117 atoms): 194 to 200 s each on 60 vCPUs (AMD EPYC).", "r²SCAN+rVV10 single points on the whole and its two parts in our DFT code, 2 runs (99 to 117 atoms): 424 to 840 s each on 60 vCPUs (Intel Xeon).", "HSE06 run on the free sheet of PbI₂ for its spin–orbit shifts, without the coupling, started from r²SCAN, in our DFT code (3 atoms): 760 s on 16 vCPUs (Intel Xeon).", "HSE06 run on the free sheet of PbI₂ for its spin–orbit shifts, with the coupling, started from r²SCAN, in our DFT code (3 atoms): 3,174 s on 16 vCPUs (Intel Xeon)."]}